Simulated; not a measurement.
{"material": "Sb(0001) on TaN-ended TaN(0001) (ε-TaN structure)", "family": "metal films on conducting carbides and nitrides", "design": {"metal": "Sb(0001)", "substrate": "epsilon-TaN(0001):TaN"}, "interface": "Sb(0001) on TaN-ended TaN(0001) (ε-TaN structure)", "metal_structure": "α-arsenic", "model": "A clean film on a clean face, at 0 K. It is strained to a common cell with at least six of its atoms to a layer, and never to a smaller one or a multiple of that, even where the two lattices match, so it usually meets the face at many different sites. The work of adhesion is the work to part them, or twice the metal's surface energy if that is less. The contact angle follows from it by the Young–Dupré equation.", "method": "r²SCAN+rVV10 with PAW at 450 eV, in the DFT code. The learned potential PET-MAD searched for the face's reconstruction and the film's placing, and DFT relaxed the lowest that it found, with the ceramic's lower half held and the film's outer layers rigid. There is no dipole correction. Each material's crystal and surface energy, and an insulator's band edges, were calculated once beforehand, and aren't among this design's timed runs.", "check_against_measurements": {"summary": "The work of adhesion was compared with published wetting, mostly read at second hand (Samsonov 1980, Xiao 1996, Nicholas 1998, Frage 2002, and others). Nearly all is of liquid drops, whose works were divided by 0.78, the median ratio of the liquids' measured tensions to the calculated surface energies. Only six pairs on these crystals were scored, too few for a verdict. Changes between Ag, Cu, Co and Ni on TiN were 0.89 J/m² off, against 1.68 for predicting none. The one change of substrate was 2.7 J/m² off, against a single doubtful angle for Co on ZrN, so the least change is supported only for a change of metal. On TiN and TiC, Ag, Cu, Co and Sn came out 0.5 to 1.2 J/m² too high. Pairs that reacted in the laboratory or were disputed were left out, though some are allowed here, such as Co on TiC. The angle was not scored, and the height is unchecked. Those six are all on the rock salt structure. Two that were found later, Cu on Mo₂C and Ag on Ti₂SnC, were missed by 0.1 and 0.2 J/m². The second was calculated to wet fully, so its value is just twice silver's surface energy. The other structures are unchecked, as are films of Sb, Bi and compounds.", "properties": {"work of adhesion": {"bar": "missed, with an error in a change of 1.30 J/m² where at most 0.45 was allowed, on 4 independent changes where 8 were needed", "least_change_taken_as_resolved": "1.5 J/m²"}}}, "warnings": ["This face's ending names its highest atoms, or an ionic crystal's highest cation, which needn't make up its whole outer plane.", "To fit the cell, the film is strained by over 7% in one direction, far more than a thick film would hold. The work to part is that strained film's, while the metal's surface energy, which sets the contact angle and caps the work of adhesion, is the unstrained one."], "work_of_adhesion_J_per_m2": 0.6, "work_to_part_J_per_m2": 0.67, "work_to_part_before_sides_relax_J_per_m2": 0.73, "work_to_part_by_PET_MAD_J_per_m2": 0.58, "given_back_as_sides_relax_J_per_m2": {"film": 0.03, "ceramic": 0.03}, "contact_angle_degrees": 0, "metal_surface_energy_J_per_m2": 0.3, "ceramic_surface_energy_mean_of_both_faces_J_per_m2": 3.96, "first_layer_above_highest_ceramic_atom_angstrom": 2.77, "first_layer_to_nearest_ceramic_atom": {"Sb–Ta": {"least_angstrom": 2.98, "mean_angstrom": 3.36, "film_atoms": 9, "film_atoms_near_the_least": 4, "near_means_within_angstrom": 0.35}, "Sb–N": {"least_angstrom": 2.79, "mean_angstrom": 3.07, "film_atoms": 9, "film_atoms_near_the_least": 5, "near_means_within_angstrom": 0.35}}, "in_the_top_angstrom_of_a_cell_of_the_bare_face": "1 Ta and 3 N", "area_angstrom2": 139.9, "film_principal_strains": [0.0589, -0.0949], "angle_as_laid_between_film_shortest_in_plane_bond_and_face_shortest_repeat_degrees": 13.9, "k_mesh": [3, 2, 1], "crystals": ["TaN is indexed in P-62m, with a = 5.189 Å, c = 2.904 Å, as DFT relaxed it. It started from the Crystallography Open Database's entry 2106407, which PET-MAD relaxed first.", "Sb is indexed in R-3m, with a = 4.328 Å, c = 11.344 Å, as DFT relaxed it. It started from the Crystallography Open Database's entry 9009655, which PET-MAD relaxed first."], "structure_relaxed_by_PET_MAD": {"cell_angstrom": [[-5.189, 8.988, 0.0], [-10.378, -8.988, 0.0], [0.0, 0.0, 30.578]], "elements": ["Ta", "Ta", "Ta", "Ta", "Ta", "Ta", "N", "N", "N", "N", "N", "N", "N", "N", "N", "N", "N", "N", "N", "N", "N", "N", "N", "N", "Ta", "Ta", "Ta", "Ta", "Ta", "Ta", "Ta", "Ta", "Ta", "Ta", "Ta", "Ta", "Ta", "Ta", "Ta", "Ta", "Ta", "Ta", "N", "N", "N", "N", "N", "N", "N", "N", "N", "N", "N", "N", "N", "N", "N", "N", "N", "N", "Ta", "Ta", "Ta", "Ta", "Ta", "Ta", "Ta", "Ta", "Ta", "Ta", "Ta", "Ta", "Ta", "Ta", "Ta", "Ta", "Ta", "Ta", "N", "N", "N", "N", "N", "N", "N", "N", "N", "N", "N", "N", "N", "N", "N", "N", "N", "N", "Ta", "Ta", "Ta", "Ta", "Ta", "Ta", "Ta", "Ta", "Ta", "Ta", "Ta", "Ta", "Sb", "Sb", "Sb", "Sb", "Sb", "Sb", "Sb", "Sb", "Sb", "Sb", "Sb", "Sb", "Sb", "Sb", "Sb", "Sb", "Sb", "Sb", "Sb", "Sb", "Sb", "Sb", "Sb", "Sb", "Sb", "Sb", "Sb", "Sb", "Sb", "Sb", "Sb", "Sb", "Sb", "Sb", "Sb", "Sb", "Sb", "Sb", "Sb", "Sb", "Sb", "Sb", "Sb", "Sb", "Sb", "Sb", "Sb", "Sb", "Sb", "Sb", "Sb", "Sb", "Sb", "Sb"], "positions_angstrom": [[-10.389, 0.002, 13.223], [-7.808, 4.483, 13.137], [-7.788, -4.482, 13.099], [-5.199, -0.038, 13.246], [-2.617, 4.508, 13.237], [0.005, -0.003, 13.228], [-8.66, -0.001, 12.416], [-5.989, 4.491, 12.565], [-5.98, -4.495, 12.532], [-3.471, 0.004, 12.465], [-11.244, -4.506, 12.504], [-13.802, -0.004, 12.54], [-8.706, -2.915, 12.55], [-6.071, 1.516, 12.554], [-11.256, 1.528, 12.486], [-3.501, -2.93, 12.548], [-0.894, 1.505, 12.477], [-3.488, 6.028, 12.538], [-11.276, -1.535, 12.548], [-8.679, 2.924, 12.518], [-8.703, -6.066, 12.565], [-6.096, -1.534, 12.528], [-3.462, 2.973, 12.486], [-6.077, 7.476, 12.504], [-10.392, -3.002, 11.333], [-7.765, 1.489, 11.321], [-12.97, 1.496, 11.334], [-5.192, -2.998, 11.324], [-2.6, 1.494, 11.319], [-5.199, 5.989, 11.332], [-7.791, -1.501, 11.308], [-5.19, 2.997, 11.344], [-10.383, 2.999, 11.316], [-2.602, -1.504, 11.32], [-10.38, -5.996, 11.328], [-12.974, -1.497, 11.337], [-10.376, -0.0, 9.709], [-7.783, 4.495, 9.718], [-7.788, -4.496, 9.719], [-5.188, -0.001, 9.709], [-2.598, 4.493, 9.709], [-0.002, -0.0, 9.71], [-8.363, 0.002, 9.798], [-5.775, 4.493, 9.829], [-5.778, -4.491, 9.816], [-3.178, -0.0, 9.814], [-10.968, -4.494, 9.821], [-13.561, 0.002, 9.829], [-8.793, -2.758, 9.82], [-6.186, 1.739, 9.826], [-11.381, 1.737, 9.812], [-3.601, -2.757, 9.821], [-1.005, 1.739, 9.815], [-3.599, 6.23, 9.829], [-11.383, -1.736, 9.828], [-8.786, 2.754, 9.822], [-8.79, -6.234, 9.825], [-6.192, -1.738, 9.821], [-3.603, 2.755, 9.82], [-6.195, 7.25, 9.819], [-10.378, -2.996, 8.369], [-7.784, 1.498, 8.369], [-12.972, 1.498, 8.369], [-5.189, -2.996, 8.369], [-2.594, 1.498, 8.369], [-5.189, 5.992, 8.369], [-7.784, -1.498, 8.369], [-5.189, 2.996, 8.369], [-10.378, 2.996, 8.369], [-2.594, -1.498, 8.369], [-10.378, -5.992, 8.369], [-12.972, -1.498, 8.369], [-10.378, 0.001, 6.877], [-7.784, 4.494, 6.877], [-7.784, -4.493, 6.877], [-5.189, 0.001, 6.877], [-12.973, -4.493, 6.877], [-10.378, -8.987, 6.877], [-8.35, 0.001, 6.921], [-5.755, 4.495, 6.921], [-5.755, -4.493, 6.921], [-3.161, 0.001, 6.921], [-10.944, -4.493, 6.921], [-13.539, 0.001, 6.921], [-8.798, -2.737, 6.923], [-6.204, 1.757, 6.923], [-11.392, 1.757, 6.923], [-3.609, -2.737, 6.923], [-1.014, 1.757, 6.923], [-3.609, 6.251, 6.923], [-11.393, -1.756, 6.92], [-8.798, 2.737, 6.92], [-8.798, -6.25, 6.92], [-6.204, -1.756, 6.92], [-3.61, 2.737, 6.92], [-6.204, 7.231, 6.92], [-10.378, -2.994, 5.5], [-7.783, 1.499, 5.5], [-12.972, 1.499, 5.5], [-5.188, -2.994, 5.5], [-2.594, 1.499, 5.5], [-5.188, 5.993, 5.5], [-7.786, -1.497, 5.5], [-5.191, 2.997, 5.5], [-10.38, 2.997, 5.5], [-2.597, -1.497, 5.5], [-10.38, -5.991, 5.5], [-12.975, -1.497, 5.5], [-15.283, -1.675, 15.793], [-19.454, -0.8, 15.847], [-11.749, 0.874, 15.829], [-15.868, 1.965, 15.769], [-19.737, 3.259, 15.801], [-8.308, 4.024, 15.952], [-12.502, 4.854, 15.919], [-16.716, 5.8, 15.723], [-13.407, 8.814, 15.394], [-16.895, -0.088, 17.472], [-20.894, 1.078, 17.382], [-13.517, 2.592, 17.348], [-17.487, 3.735, 17.523], [-16.296, -4.036, 17.264], [-10.02, 5.877, 17.298], [-14.204, 6.721, 17.171], [-12.878, -1.288, 17.35], [-9.4, 1.587, 17.319], [-14.192, -3.357, 19.786], [-18.228, -2.358, 19.786], [-10.733, -0.361, 19.786], [-14.769, 0.637, 19.786], [-18.805, 1.636, 19.786], [-7.274, 2.635, 19.786], [-11.31, 3.633, 19.786], [-15.345, 4.632, 19.786], [-11.886, 7.628, 19.786], [-15.73, -1.693, 21.297], [-19.766, -0.694, 21.297], [-12.27, 1.303, 21.297], [-16.306, 2.302, 21.297], [-20.342, 3.3, 21.297], [-8.811, 4.299, 21.297], [-12.847, 5.298, 21.297], [-16.883, 6.296, 21.297], [-13.424, 9.292, 21.297], [-17.267, -0.028, 23.568], [-21.303, 0.97, 23.568], [-13.808, 2.968, 23.568], [-17.844, 3.966, 23.568], [-16.691, -4.023, 23.568], [-10.348, 5.963, 23.568], [-14.384, 6.962, 23.568], [-13.231, -1.027, 23.568], [-9.772, 1.969, 23.568], [-14.192, -3.357, 25.078], [-18.228, -2.358, 25.078], [-10.733, -0.361, 25.078], [-14.769, 0.637, 25.078], [-18.805, 1.636, 25.078], [-7.274, 2.635, 25.078], [-11.31, 3.633, 25.078], [-15.345, 4.632, 25.078], [-11.886, 7.628, 25.078]]}, "structure_relaxed_by_DFT": {"cell_angstrom": [[-5.189, 8.988, 0.0], [-10.378, -8.988, 0.0], [0.0, 0.0, 30.578]], "elements": ["Ta", "Ta", "Ta", "Ta", "Ta", "Ta", "N", "N", "N", "N", "N", "N", "N", "N", "N", "N", "N", "N", "N", "N", "N", "N", "N", "N", "Ta", "Ta", "Ta", "Ta", "Ta", "Ta", "Ta", "Ta", "Ta", "Ta", "Ta", "Ta", "Ta", "Ta", "Ta", "Ta", "Ta", "Ta", "N", "N", "N", "N", "N", "N", "N", "N", "N", "N", "N", "N", "N", "N", "N", "N", "N", "N", "Ta", "Ta", "Ta", "Ta", "Ta", "Ta", "Ta", "Ta", "Ta", "Ta", "Ta", "Ta", "Ta", "Ta", "Ta", "Ta", "Ta", "Ta", "N", "N", "N", "N", "N", "N", "N", "N", "N", "N", "N", "N", "N", "N", "N", "N", "N", "N", "Ta", "Ta", "Ta", "Ta", "Ta", "Ta", "Ta", "Ta", "Ta", "Ta", "Ta", "Ta", "Sb", "Sb", "Sb", "Sb", "Sb", "Sb", "Sb", "Sb", "Sb", "Sb", "Sb", "Sb", "Sb", "Sb", "Sb", "Sb", "Sb", "Sb", "Sb", "Sb", "Sb", "Sb", "Sb", "Sb", "Sb", "Sb", "Sb", "Sb", "Sb", "Sb", "Sb", "Sb", "Sb", "Sb", "Sb", "Sb", "Sb", "Sb", "Sb", "Sb", "Sb", "Sb", "Sb", "Sb", "Sb", "Sb", "Sb", "Sb", "Sb", "Sb", "Sb", "Sb", "Sb", "Sb"], "positions_angstrom": [[-10.38, 0.006, 12.603], [-7.814, 4.491, 12.632], [-7.777, -4.469, 12.642], [-5.165, -0.023, 12.642], [-2.588, 4.51, 12.62], [0.006, -0.043, 12.633], [-8.438, 0.004, 12.547], [-5.877, 4.47, 12.582], [-5.837, -4.5, 12.576], [-3.219, 0.009, 12.553], [-11.026, -4.498, 12.572], [-13.63, 0.019, 12.582], [-8.766, -2.798, 12.559], [-6.133, 1.645, 12.577], [-11.349, 1.679, 12.559], [-3.576, -2.799, 12.573], [-0.931, 1.656, 12.563], [-3.577, 6.183, 12.583], [-11.353, -1.67, 12.585], [-8.747, 2.79, 12.563], [-8.731, -6.144, 12.578], [-6.169, -1.679, 12.578], [-3.549, 2.825, 12.572], [-6.177, 7.275, 12.54], [-10.387, -2.992, 11.372], [-7.766, 1.492, 11.358], [-12.975, 1.506, 11.363], [-5.193, -2.994, 11.381], [-2.578, 1.505, 11.371], [-5.196, 5.972, 11.369], [-7.786, -1.502, 11.361], [-5.18, 2.988, 11.374], [-10.368, 2.99, 11.371], [-2.601, -1.5, 11.359], [-10.369, -5.988, 11.367], [-12.983, -1.494, 11.38], [-10.379, -0.002, 9.757], [-7.783, 4.495, 9.738], [-7.78, -4.492, 9.729], [-5.187, -0.005, 9.739], [-2.594, 4.496, 9.758], [0.0, -0.006, 9.746], [-8.347, 0.0, 9.803], [-5.759, 4.487, 9.811], [-5.756, -4.495, 9.81], [-3.161, 0.004, 9.805], [-10.943, -4.495, 9.809], [-13.543, 0.002, 9.812], [-8.799, -2.742, 9.807], [-6.194, 1.75, 9.81], [-11.39, 1.758, 9.808], [-3.611, -2.74, 9.807], [-1.007, 1.752, 9.809], [-3.611, 6.251, 9.811], [-11.397, -1.758, 9.813], [-8.792, 2.74, 9.806], [-8.792, -6.243, 9.809], [-6.203, -1.758, 9.807], [-3.605, 2.739, 9.81], [-6.205, 7.226, 9.804], [-10.378, -2.996, 8.369], [-7.784, 1.498, 8.369], [-12.972, 1.498, 8.369], [-5.189, -2.996, 8.369], [-2.594, 1.498, 8.369], [-5.189, 5.992, 8.369], [-7.784, -1.498, 8.369], [-5.189, 2.996, 8.369], [-10.378, 2.996, 8.369], [-2.594, -1.498, 8.369], [-10.378, -5.992, 8.369], [-12.972, -1.498, 8.369], [-10.378, 0.001, 6.877], [-7.784, 4.494, 6.877], [-7.784, -4.493, 6.877], [-5.189, 0.001, 6.877], [-12.973, -4.493, 6.877], [-10.378, -8.987, 6.877], [-8.35, 0.001, 6.921], [-5.755, 4.495, 6.921], [-5.755, -4.493, 6.921], [-3.161, 0.001, 6.921], [-10.944, -4.493, 6.921], [-13.539, 0.001, 6.921], [-8.798, -2.737, 6.923], [-6.204, 1.757, 6.923], [-11.392, 1.757, 6.923], [-3.609, -2.737, 6.923], [-1.014, 1.757, 6.923], [-3.609, 6.251, 6.923], [-11.393, -1.756, 6.92], [-8.798, 2.737, 6.92], [-8.798, -6.25, 6.92], [-6.204, -1.756, 6.92], [-3.61, 2.737, 6.92], [-6.204, 7.231, 6.92], [-10.378, -2.994, 5.5], [-7.783, 1.499, 5.5], [-12.972, 1.499, 5.5], [-5.188, -2.994, 5.5], [-2.594, 1.499, 5.5], [-5.188, 5.993, 5.5], [-7.786, -1.497, 5.5], [-5.191, 2.997, 5.5], [-10.38, 2.997, 5.5], [-2.597, -1.497, 5.5], [-10.38, -5.991, 5.5], [-12.975, -1.497, 5.5], [-15.656, -1.465, 15.391], [-19.846, -0.576, 15.487], [-12.346, 1.381, 15.345], [-16.372, 2.513, 15.391], [-20.341, 3.436, 15.429], [-8.798, 4.379, 15.489], [-12.899, 5.256, 15.532], [-17.045, 6.294, 15.33], [-13.497, 9.324, 15.315], [-17.332, 0.25, 16.894], [-21.406, 1.24, 17.009], [-13.975, 3.05, 17.024], [-18.004, 4.16, 17.069], [-16.78, -3.771, 16.921], [-10.49, 6.128, 16.958], [-14.619, 7.098, 16.806], [-13.284, -0.836, 16.948], [-9.932, 2.071, 16.891], [-14.609, -3.086, 19.388], [-18.645, -2.087, 19.388], [-11.15, -0.09, 19.388], [-15.186, 0.909, 19.388], [-19.222, 1.908, 19.388], [-7.69, 2.906, 19.388], [-11.726, 3.905, 19.388], [-15.762, 4.904, 19.388], [-12.303, 7.899, 19.388], [-16.147, -1.421, 20.898], [-20.182, -0.422, 20.898], [-12.687, 1.575, 20.898], [-16.723, 2.573, 20.898], [-20.759, 3.572, 20.898], [-9.228, 4.571, 20.898], [-13.264, 5.569, 20.898], [-17.3, 6.568, 20.898], [-13.84, 9.564, 20.898], [-17.684, 0.243, 23.169], [-21.72, 1.242, 23.169], [-14.225, 3.239, 23.169], [-18.261, 4.238, 23.169], [-17.108, -3.751, 23.169], [-10.765, 6.235, 23.169], [-14.801, 7.234, 23.169], [-13.648, -0.755, 23.169], [-10.189, 2.24, 23.169], [-14.609, -3.086, 24.679], [-18.645, -2.087, 24.679], [-11.15, -0.09, 24.679], [-15.186, 0.909, 24.679], [-19.222, 1.908, 24.679], [-7.69, 2.906, 24.679], [-11.726, 3.905, 24.679], [-15.762, 4.904, 24.679], [-12.303, 7.899, 24.679]]}, "work_of_adhesion_is_capped": "The calculated work to part is larger than the metal's own work of cohesion, so the work of adhesion is the latter. The work to part is the interface's, and a margin of under about 0.1 J/m² doesn't settle which would break first.", "run_times": ["search of a film's placings with PET-MAD (162 atoms): 230 s on 16 vCPUs (AMD EPYC).", "r²SCAN+rVV10 relaxation of a slab, 5 runs (54 to 162 atoms): 30 to 2,511 s each on 16 vCPUs (AMD EPYC, Intel Xeon)."]}